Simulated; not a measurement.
{"formula": "SrCrO4", "space_group": "I4_1/amd", "property": "refractive index and optical absorption", "method": {"name": "r²SCAN by independent particles, moved to HSE06's gap, without excitons, local fields, phonons or spin–orbit coupling", "program": "dft", "known_error": "In our tests on 54 crystals with direct gaps over 1.2 eV, it missed the refractive index measured below the gap by 3% on average, while Abbe numbers were about a quarter too high, and absorption near the edge was often only half the measured."}, "notes": ["The chromate ion also absorbs light below this gap, by an excitation within the ion, so the gap is no edge of absorption. The onsets and the Abbe number are then too high, and the index too low.", "The onsets share the error of HSE06's gap. We have no test on chromates, and in our tests on 35 oxides of other early transition metals with wide gaps, HSE06 lay 1.0 eV above the measured edge of absorption on average.", "The remaining notes are on the crystal's structure and ground state.", "In a chromate or an alkali metal's vanadate, the gap in r²SCAN can be too wide, as four were by 15 to 23% in our tests."], "values": {"refractive_index_at_long_wavelengths": 1.97, "electronic_permittivity": 3.89, "refractive_index_at_589_nm": 2.04, "refractive_index_at_589_nm_by_polarisation": {"across c": 2.01, "along c": 2.12}, "birefringence_at_long_wavelengths": 0.103, "birefringence_at_589_nm": 0.113, "abbe_number": 18, "onset_of_direct_absorption_at_1_per_μm_eV": 4.05, "onset_above_band_gap_eV": 0.18, "onset_of_direct_absorption_at_10_per_μm_eV": 4.36, "direct_absorption_at_589_nm_per_μm": 0, "efficiency_of_an_ideal_solar_cell_0.5_μm_thick_by_direct_absorption_percent": 0.0}, "measured": ["Measured on SrCrO4 (P21/c): refractive index 2.01."], "structure": {"origin_choice": 2, "cell": {"a": 7.533, "c": 6.523}, "sites": [["Sr", "4a", 0, 0.75, 0.125], ["Cr", "4b", 0, 0.25, 0.375], ["O", "16h", 0, 0.0768, 0.2225]], "relaxed_in": "r²SCAN", "starting_structure": "a calculated one from the Open Quantum Materials Database"}, "ground_state": {"method": "r²SCAN", "program": "dft", "energy_above_hull_meV_per_atom": 9, "magnetic_order": "none"}, "notes_on_the_results": {"notes": ["Every transition is moved up by 1.11 eV, which makes the least direct gap 3.86 eV, as in HSE06. That is also its band gap.", "The transition across r²SCAN's least direct gap, at Γ, is forbidden or nearly so: its Kane energy 2|p|²/m is under 0.01 eV. The first transition at that point whose mean Kane energy is 1 eV or more lies 2.22 eV higher.", "Some polarisation reaches 1 per μm at 4.04 eV, and at 4.18 eV all of them do, a spread of 0.14 eV. By axis, it is first reached at 4.04 eV across c and 4.18 eV along c.", "Up to 11 eV, the mean ε₂, smoothed by 0.1 eV, has 5 peaks, of which the lowest in energy and the most prominent are 7.8 at 4.7 eV, 3.8 at 5.8 eV, 4.5 at 6.5 eV and 6.3 at 8.4 eV.", "The remaining notes are on the crystal's structure and ground state.", "The crystal lies 9 meV per atom above another structure of this formula, a measured one (COD 9014695) in space group P2_1/c."]}, "run_times": {"this_property": ["HSE06 single point with band energies (12 atoms, 45 k-points, bands at 4 k-points): 11 s on 16 vCPUs (AMD EPYC).", "r²SCAN single point with independent-particle optics (12 atoms, 5×5×5 k-mesh, 107 bands, k·p interpolation between the k-points): 46 s on 4 vCPUs (AMD EPYC).", "r²SCAN single point with independent-particle optics (12 atoms, 5×5×5 k-mesh, 1 k-point for the optics, 41 empty bands): 13 s on 4 vCPUs (AMD EPYC).", "Together these used 6.9 vCPU-minutes."]}}